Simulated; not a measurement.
{"formula": "La2MgVO6", "space_group": "P2_1/c", "property": "orbital make-up of the electronic states", "method": {"name": "r²SCAN+U (U = 1 eV on V), with Löwdin's projections of the states", "program": "our DFT code", "known_error": "In our tests on eleven compounds of Cr to Ni, VASP's U, which acts on other orbitals than our DFT code's, gave the d states 1 to 9 points more of the valence edge, in one made the lowest empty state another band's, and moved the d states' centre up by up to 0.4 eV and the anion's p down by up to 0.6 in the five where those were compared, while another choice of orbitals often changes a share by 10 to 60% of itself."}, "notes": ["Our DFT code projects the states on free atoms' orbitals, made orthogonal by Löwdin's method, and our own script averages over energy, so counts and shares are approximate.", "A shell's centre is the mean energy of the middle 80% of its filled states, over all its element's atoms, and its marks are the means around their 10% and 90% points. Its count includes its share of the bonds, so a formally empty shell has one too.", "What a shell has below the lowest energy that is counted, as in the 2s bands of N, O and F, is left out, so its count can be short.", "Energies are from the valence-band top, and states are counted down to −12 eV. A shell may have gaps between its marks, so its centre is a mean and needn't be a level. Weight in a distant band can pull a mark far out, and the centre too.", "The U lowers the filled states of the shell that it acts on and raises the empty ones, so these figures depend on its size.", "The shares of the highest filled and the lowest empty state are means over any states that are degenerate with them. Those within 0.3 eV can differ, since a flatter band nearby can outweigh that state.", "The rest of the states lies in shells that aren't named, such as most elements' outer s, or in no orbital, as between the atoms. Most metals' empty p shells aren't projected on, so their neighbours' counts and shares take in part of that weight.", "The d shell of La is wide enough to take in part of the neighbours' states, so its weight in the filled states can be too high.", "The f shell of La is empty in the free atom, so its count is mixed in from other states, and its weight in the filled states depends much on the projection.", "The remaining notes are on the crystal's structure and ground state.", "r²SCAN+U can choose the wrong magnetic order, or give one to a crystal that really has none.", "A U can give moments to a compound with one d electron that really has none, as it does the metal SrVO₃, and VO₂, whose ions really pair."], "caution": "The crystal's structure or ground state is in some doubt; see the notes after the results.", "structure": {"cell": {"a": 5.573, "b": 5.597, "c": 9.496, "beta": 125.87}, "sites": [["La", "4e", 0.2402, 0.0293, 0.7498], ["Mg", "2a", 0, 0, 0], ["V", "2d", 0.5, 0, 0.5], ["O", "4e", 0.1859, 0.214, 0.4606], ["O", "4e", 0.2448, 0.7242, 0.4586], ["O", "4e", 0.3351, 0.0117, 0.2626]], "relaxed_in": "r²SCAN+U (U = 1 eV on V)", "starting_structure": "a calculated one from the Alexandria database"}, "values": {"filled_shells": {"La 5d": {"electrons_per_atom": 1.1, "centre_eV": -3.96, "lower_mark_eV": -5.4, "upper_mark_eV": -2.3}, "La 4f": {"electrons_per_atom": 0.2, "centre_eV": -2.97, "lower_mark_eV": -4.8, "upper_mark_eV": -1.9}, "V 3d": {"electrons_per_atom": 2.9, "centre_eV": -3.66, "lower_mark_eV": -5.4, "upper_mark_eV": -0.1}, "O 2p": {"electrons_per_atom": 4.9, "centre_eV": -3.41, "lower_mark_eV": -5.2, "upper_mark_eV": -1.9}}, "shares_within_0.3_eV_of_the_valence_band_top_percent": {"V 3d": 65, "O 2p": 29, "La 5d": 3, "La 4f": 1, "the rest": 2}, "shares_within_0.3_eV_of_the_conduction_band_bottom_percent": {"V 3d": 76, "O 2p": 16, "La 5d": 4, "La 4f": 2, "the rest": 2}, "shares_of_the_highest_filled_state_percent": {"V 3d": 61, "O 2p": 34, "La 5d": 2, "La 4f": 1, "the rest": 2}, "shares_of_the_lowest_empty_state_percent": {"V 3d": 78, "O 2p": 13, "La 5d": 5, "La 4f": 2, "the rest": 2}}, "ground_state": {"method": "r²SCAN+U", "program": "our DFT code", "energy_above_hull_meV_per_atom": 0, "magnetic_order": "antiferromagnetic"}, "notes_on_the_results": {"notes": ["The remaining notes are on the crystal's structure and ground state.", "The electrons with a U may settle in several states, and this is the lowest that a search found in this cell."]}, "run_times": {"this_property": ["Our DFT code, r²SCAN+U single point with density of states (40 atoms, 4×4×4 k-mesh, 392-point k-mesh for the density of states, spin-polarised): 4.3 min on 16 vCPUs (AMD EPYC)."]}}